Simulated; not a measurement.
{"formula": "Sr7Bi3N2", "space_group": "Cmmm", "property": "plasma frequency and Fermi velocity", "method": {"name": "r²SCAN+rVV10", "program": "The DFT code and BoltzTraP2 26.3.1", "known_error": "In our tests on 28 metals, its plasma frequencies missed the measured ones by 13% in the median and were mostly too high, most of all in the magnets Fe and FeSn, at 1.7 and 2.6 times the measured."}, "notes": ["BoltzTraP2 interpolated the bands from 275 irreducible k-points. The sums over the Fermi surface are at 300 K, without spin–orbit coupling. The plasma frequency is Drude's, unscreened. All electrons are taken to have one mean free path λ, which isn't calculated. Correlations that make electrons heavier are left out."], "values": {"plasma_frequency_eV": 1.64, "rms_fermi_velocity_1e5_m_per_s": 2.39, "resistivity_times_mean_free_path_1e-16_ohm_m2": 50.1, "lowest_plasma_frequency_eV": 1.39, "highest_plasma_frequency_eV": 1.85, "resistivity_times_mean_free_path_along_best_axis_1e-16_ohm_m2": 42.2, "resistivity_times_mean_free_path_along_worst_axis_1e-16_ohm_m2": 80.4}, "structure": {"cell": {"a": 5.23, "b": 26.62, "c": 5.092}, "sites": [["Sr", "2a", 0, 0, 0], ["Sr", "4i", 0, 0.1958, 0], ["Sr", "4i", 0, 0.4014, 0], ["Sr", "4j", 0, 0.0974, 0.5], ["Bi", "2c", 0.5, 0, 0.5], ["Bi", "4j", 0, 0.3113, 0.5], ["N", "4i", 0, 0.0992, 0]], "relaxed_in": "r²SCAN+rVV10", "starting_structure": "a calculated one from the Alexandria database"}, "ground_state": {"method": "r²SCAN+rVV10", "program": "dft", "energy_above_hull_meV_per_atom": 67, "magnetic_order": "none"}, "notes_on_the_results": {"notes": ["The plasma frequency is 1.85 eV along b, 1.64 along a and 1.39 along c, with a root mean square of 1.64. On their own k-mesh, these sums have 0.53 states per eV and atom at the Fermi level.", "The resistivity times λ is 42.2 × 10⁻¹⁶ Ω m² along b, 42.2 along a and 80.4 along c, with a harmonic mean of 50.1.", "The remaining notes are on the crystal's structure and ground state.", "Spin–orbit coupling takes the ground state's density of states at the Fermi level from 0.50 to 0.40 per eV per atom."]}, "run_times": {"this_property": ["r²SCAN+rVV10 single point with band energies, 5 runs (12 atoms, 128 k-points): from 14 s (bands at 50 k-points) to 43 s (bands at 320 k-points) on 16 vCPUs (AMD EPYC), summing to 2.2 min.", "BoltzTraP2, band interpolation and Boltzmann transport, 3 runs (12 atoms, 6 bands): from 2 s (50 irreducible k-points) to 2 s (275 irreducible k-points) on 4 vCPUs (Intel Xeon), summing to 6 s.", "Together these used 36 vCPU-minutes."]}}